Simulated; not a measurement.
{"formula": "Mn3(AsO4)2", "space_group": "P2_1/c", "property": "magnetic ground state among collinear orders", "method": {"name": "r²SCAN+U (U = 1.7 eV on Mn)", "program": "dft", "known_error": "On oxides and halides with a U in our tests, it told rightly whether a magnet has a net moment or is an antiferromagnet in 158 of 184, missed measured ordered moments by 0.3 μB on average, and gave an order to 10 of 11 that really have none. Its competing phases and elements may have used one too. Put on one zero, their energies agreed within 0.13 meV per atom in nine of ten, but about one magnetic run in fifty ended in another state."}, "notes": ["The moments are spins alone, and a site's is that within a sphere whose radius is about 0.4 of its atom's shortest bond.", "A label such as Mn1 counts that element's sites, in the structure's order.", "In our tests on oxides of divalent Mn or Ni, the gap in r²SCAN with a U was mostly too narrow, by up to 1.8 eV."], "caution": "Some of these results are doubtful; see the notes after them.", "values": {"magnetic_order": "ferrimagnetic", "kind_of_order_is_decided_in_this_method": false, "net_moment_μB_per_formula_unit": 5.0, "magnetisation_T": 0.34, "site_moments_μB": {"Mn1": -4.25, "Mn2": 4.19, "O4": 0.05}, "list_of_orders": [{"order": "spins opposed in none of the Mn2–Mn2 pairs at 3.31 Å, all of the Mn1–Mn2 pairs at 3.35 Å and half at 3.59 Å", "energy_meV_per_magnetic_atom": -8.9}, {"order": "the ground state's order (spins opposed in none of the Mn2–Mn2 pairs at 3.31 Å, all of the Mn1–Mn2 pairs at 3.35 Å and all at 3.59 Å)", "energy_meV_per_magnetic_atom": -8.8}, {"order": "spins opposed in all of the Mn2–Mn2 pairs at 3.31 Å, all of the Mn1–Mn2 pairs at 3.35 Å and all at 3.59 Å", "energy_meV_per_magnetic_atom": -8.6}, {"order": "parallel spins", "energy_meV_per_magnetic_atom": 0}]}, "structure": {"cell": {"a": 5.458, "b": 6.85, "c": 10.127, "beta": 115.96}, "sites": [["Mn", "2a", 0, 0, 0], ["Mn", "4e", 0.2745, 0.1477, 0.3773], ["As", "4e", 0.3476, 0.6582, 0.3052], ["O", "4e", 0.1174, 0.6997, 0.1302], ["O", "4e", 0.232, 0.0322, 0.8688], ["O", "4e", 0.3383, 0.1188, 0.1862], ["O", "4e", 0.3782, 0.6528, 0.9187]], "relaxed_in": "r²SCAN+U (U = 1.7 eV on Mn)", "starting_structure": "a measured one from the Crystallography Open Database"}, "ground_state": {"method": "r²SCAN+U", "program": "dft", "energy_above_hull_meV_per_atom": 0}, "notes_on_the_results": {"notes": ["By their coarse meshes of k-points, the list's energies can be several meV off.", "The magnetic order is undecided, since the lowest states are too close to rank with confidence. One of them has opposed spins and no net moment, and the values are for another. Spins are parallel out to 3.31 Å, and opposed in all of the Mn1–Mn2 pairs at 3.35 Å and in all at 3.59 Å.", "No state is clearly lower than this one, of those found from 20 collinear starts. The list's distances and energies, per Mn, are from rougher runs with fewer k-points, on the structure relaxed from parallel spins. With the full k-points, and relaxed only where that promised a gain, this state lies 8.8 meV per Mn below parallel spins. Relaxing this order promised next to no gain, so its structure is the one to which the parallel start relaxed. The gap depends on the order: in r²SCAN+U and on the same k-points, another state, with opposed spins and no net moment, has a gap that is 0.21 eV wider. The list leaves out further states, from −7.1 up."]}}